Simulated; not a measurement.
{"formula": "RbHg2InS4", "space_group": "I222", "property": "refractive index and optical absorption", "method": {"name": "r²SCAN+rVV10 by independent particles, moved to HSE06's gap, without excitons, local fields, phonons or spin–orbit coupling", "program": "dft", "known_error": "In our tests on 54 crystals with direct gaps over 1.2 eV, it missed the refractive index measured below the gap by 3% on average, while Abbe numbers were about a quarter too high, and absorption near the edge was often only half the measured."}, "notes": ["If p, d or f levels of Hg form a band edge, spin–orbit coupling mixes them, which can brighten a weak or forbidden transition, though not one that parity forbids, and can shrink the spread between polarisations.", "The onsets share the error of HSE06's gap. In our tests on 150 semiconductors to which it gave 1 to 4 eV, HSE06 missed the measured gap by 0.3 eV on average, and was up to about 1 eV too narrow in ionic ones.", "The remaining notes are on the crystal's structure and ground state.", "The gap in r²SCAN+rVV10 is typically 20 to 30% too narrow, by our tests."], "values": {"refractive_index_at_long_wavelengths": 2.29, "electronic_permittivity": 5.25, "refractive_index_at_589_nm": 2.42, "refractive_index_at_589_nm_by_polarisation": {"along a": 2.61, "along b": 2.46, "along c": 2.17}, "birefringence_at_long_wavelengths": 0.367, "birefringence_at_589_nm": 0.434, "abbe_number": 13, "onset_of_direct_absorption_at_1_per_μm_eV": 3.09, "onset_above_band_gap_eV": 0.39, "onset_of_direct_absorption_at_10_per_μm_eV": 3.87, "direct_absorption_at_589_nm_per_μm": 0, "efficiency_of_an_ideal_solar_cell_0.5_μm_thick_by_direct_absorption_percent": 3.7}, "structure": {"cell": {"a": 6.673, "b": 7.804, "c": 8.542}, "sites": [["Rb", "2a", 0, 0, 0], ["Hg", "4j", 0, 0.5, 0.1835], ["In", "2c", 0, 0, 0.5], ["S", "8k", 0.2173, 0.181, 0.3316]], "relaxed_in": "r²SCAN+rVV10", "starting_structure": "a calculated one from the Alexandria database"}, "ground_state": {"method": "r²SCAN+rVV10", "program": "dft", "energy_above_hull_meV_per_atom": 14, "magnetic_order": "none"}, "notes_on_the_results": {"notes": ["Every transition is moved up by 0.72 eV, which makes the least direct gap 2.88 eV, as in HSE06. The band gap in HSE06 is 2.71 eV, and without phonons nothing is absorbed between the two.", "The transition across r²SCAN+rVV10's least direct gap, at Γ, is weak: its Kane energy 2|p|²/m is 0.30 eV, as a mean over polarisations (0.90 along a, 0.00 along b and 0.00 along c). The first transition at that point whose mean Kane energy is 1 eV or more lies 0.26 eV higher.", "Some polarisation reaches 1 per μm at 3.00 eV, and at 3.13 eV all of them do, a spread of 0.13 eV. By axis, it is first reached at 3.11 eV along a, 3.13 eV along b and 3.00 eV along c.", "Up to 10 eV, the mean ε₂, smoothed by 0.1 eV, has a peak of 10 at 5.2 eV.", "Sunlight (AM1.5G) offers 3.9 mA/cm² above the band gap of 2.71 eV, of which a film 500 nm thick on a mirror, with no reflection at its front, absorbs 1.7 by direct transitions. With only the radiative loss of a perfect absorber with that gap, a film's efficiency would be 3.7%."]}, "run_times": {"this_property": ["HSE06 single point with band energies (8 atoms, 45 k-points, bands at 6 k-points): 15 s on 16 vCPUs (AMD EPYC).", "r²SCAN+rVV10 single point with independent-particle optics (8 atoms, 96 k-points, 48-point k-mesh for the optics, 84 bands, k·p interpolation between the k-points): 41 s on 4 vCPUs (Intel Xeon).", "r²SCAN+rVV10 single point with independent-particle optics (8 atoms, 96 k-points, 1 k-point for the optics, 16 empty bands): 32 s on 4 vCPUs (Intel Xeon).", "Together these used 8.9 vCPU-minutes."]}}